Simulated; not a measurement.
{"layers_of": "NO", "formula": "NO", "series": "Only the coverage changes.", "face": "γ-TiAl(110)", "about": "Part of a network of reactions for the thermal atomic layer deposition of TiAl on itself. The slab was cut from the crystal at rev-vdW-DF2's lattice (a = 2.808, c = 4.064 Å), and is 8.4 Å thick, with its lowest 57% of atoms held and Al outermost. Its indices are those of the usual four-atom cell, whose a is √2 times that one. In rev-vdW-DF2 it had the lowest surface energy, by only 1 to 3%, of 8 endings of 5 low-index faces that aren't polar, each in its smallest cell, at chemical potentials midway between those of the film's equilibria with its two neighbouring solids. In rev-vdW-DF2's tests of this slab with Cl, CO and an adatom, a finer k-mesh than the energies' moved an energy of adsorption by up to 0.02 eV (1.3%), a wider cell (where the site was the same) by 0.02 eV (1.4%), and more held layers by 0.09 eV (6.0%), where the percentages are of those energies' mean size. The film is taken to be this form of the crystal, though it may grow in another, or be amorphous. The clean slab has no moment in rev-vdW-DF2, but r²SCAN+rVV10 has a magnetic state that is 5 meV an atom lower, which isn't used.", "method": "Plane-wave PAW DFT in our DFT code. rev-vdW-DF2 made the structures and vibrations, from starts that learned potentials proposed, and r²SCAN+rVV10, optB88-vdW and RPBE are single points on those structures. optB88-vdW is close kin to rev-vdW-DF2, so their agreement shows little. RPBE has no dispersion, so it binds large fragments too weakly, to the slab and to each other. A star marks what is adsorbed. Energies are electronic, with no zero-point energy unless they say so. PET-MAD ran with D3 dispersion. The slab is Al48Ti36, with its lowest 48 atoms held, in a cell of 1.37 nm² by 25 Å, with a dipole correction. Its k-mesh is 2×2 shifted for structures and 3×3 for energies, which are extrapolated from a Gaussian smearing of 0.2 eV. Each energy had a search for lower electronic states. rev-vdW-DF2's also tested for a magnet, and the other methods have spin only where it found one. Each layer is the lowest that was found with every copy whole and touching the slab, and with no atom of the slab over about 1.8 Å from its site. It has to repeat with the cell, so an order that doesn't fit is missed. Copies may not come within bonding distance, of about 1.25 single bonds, except by metal, Si or B atoms, or as bare P. Nothing here tests a layer against breaking up, or against a compound of the film.", "known_errors": ["Against 9 binding energies of H, O and small molecules on Ru, Rh and Ir, derived from measurements, the mean absolute error was 0.33 eV (29% of the mean size) in rev-vdW-DF2, 0.49 (43%) in r²SCAN+rVV10, 0.33 (29%) in optB88-vdW and 0.29 (25%) in RPBE. In rev-vdW-DF2, all of them were too strong. RPBE's error is mostly that of NH₃ and two alkanes, which it binds too weakly or not at all. In rev-vdW-DF2, 7 differences between them of over 0.2 eV (0.61 on average) were 25% off, and 100% had the right sign. So rev-vdW-DF2 missed our pass mark (0.2 eV and 25%, with differences under 50% off and 85% right in sign). Trends between faces are barely tested. No measured case had a halogen, a precursor or a large ligand, or was on Mo or a compound.", "Against the 7 densest layers seen in vacuum on Ru and Rh, the mean absolute error was 0.10 of a layer (17% of the mean size) in rev-vdW-DF2, 0.14 (23%) in r²SCAN+rVV10, 0.10 (17%) in optB88-vdW and 0.08 (14%) in RPBE. Ours end where one more molecule binds by under 30 kT, partly at assumed temperatures, and Cl's and Br's were 56% and 31% too dense in rev-vdW-DF2, though slow sticking may limit the measured ones. Against 2 measured falls of binding with coverage on Ru, the mean absolute error was 0.18 eV (41% of the mean size) in rev-vdW-DF2, 0.15 (34%) in r²SCAN+rVV10, 0.18 (40%) in optB88-vdW and 0.07 (16%) in RPBE. So rev-vdW-DF2 met our pass mark (20% in the layers, and 0.2 eV and 50% in the falls). No measured case was of a large ligand, or on Mo or a compound.", "For 42 random fragments and faces, a search twice as long from another seed differed by 0.010 eV a copy on average over 216 counts (4% of their mean change with coverage), and 0.24 at worst, where no atom of the slab had moved by over 0.8 Å. Where one had, it was 0.037 eV a copy on average over 69 counts (11% of their mean change with coverage), and 0.23 at worst.", "In 54 random cases with no spin in the narrower cells, VASP's r²SCAN+rVV10 gave the changes in a copy's mean energy with coverage within 0.011 eV of this program's on average (2.4% of their mean size), and 0.05 eV at worst."], "search": "At each count the learned potential PET-MAD began 64 to 96 relaxations, of ordered and random arrangements and of changes to the lowest. Another learned potential also ranked the lowest, with short anneals. DFT relaxed up to 4 of each count, and a lower one may exist.", "reaction": "NO(g) → NO*", "how_to_read": "A further copy's energy is the mean for those added since the row before. Structures have z from the clean slab's highest atom. Only the last listed copy vibrates, with everything else still, and it needn't be a typical one.", "clean_face_in_rev-vdW-DF2": {"sides_Å": [[12.19, 0.0], [-4.06, 11.23]], "repeats_of_its_smallest_cell": 12, "work_function_eV": 4.29, "highest_atoms_Å": "Ti 6.10 0.00 -1.32; Ti 2.03 0.00 -1.32; Ti 10.16 0.00 -1.32; Ti 6.09 2.81 -1.32; Ti 2.03 2.81 -1.32; Ti 10.16 2.81 -1.32; Ti 6.09 5.62 -1.32; Ti 2.03 5.62 -1.32; Ti -2.03 5.62 -1.32; Ti 6.09 8.43 -1.32; Ti 2.03 8.43 -1.32; Ti -2.03 8.42 -1.32; Al 8.13 1.40 0.00; Al 4.06 1.40 0.00; Al 0.00 1.40 0.00; Al 8.13 4.21 0.00; Al 4.06 4.21 0.00; Al 0.00 4.21 0.00; Al 8.13 7.02 0.00; Al 4.06 7.02 0.00; Al 0.00 7.02 0.00; Al 8.13 9.83 0.00; Al 4.06 9.83 0.00; Al 0.00 9.83 0.00"}, "layers": [{"copies": 1, "per_nm²": 0.7, "each_further_copy_eV": {"rev-vdW-DF2": -3.87, "r²SCAN+rVV10": -3.88, "optB88-vdW": -3.94, "RPBE": -2.85, "range": "1.09 eV, 30% of their mean size (0.07 eV without RPBE)", "signs": "agree"}, "in_rev-vdW-DF2": {"copies_by_their_bonds": {"N to 1 Al and 2 Ti; O to 1 Al and 1 Ti": 1}, "bonds_to_the_slab_Å": {"N–Al": "1.92", "N–Ti": "1.97 to 2.09", "O–Al": "1.88", "O–Ti": "2.14"}, "mean_bader_charge_e": -2.1, "work_function_eV": 4.26, "largest_move_of_a_slab_atom_Å": 0.35, "the_last_copy's_wavenumbers_cm-1": "257 295 358 427 543 801", "structure_Å": "N -1.67 10.04 0.12; O -2.66 9.20 0.75"}}, {"copies": 4, "per_nm²": 2.9, "each_further_copy_eV": {"rev-vdW-DF2": -3.56, "r²SCAN+rVV10": -3.59, "optB88-vdW": -3.62, "RPBE": -2.57, "range": "1.05 eV, 31% of their mean size (0.06 eV without RPBE)", "signs": "agree"}, "mean_of_all_copies_eV": {"rev-vdW-DF2": -3.64, "r²SCAN+rVV10": -3.66, "optB88-vdW": -3.7, "RPBE": -2.64}, "in_rev-vdW-DF2": {"copies_by_their_bonds": {"N to 1 Al and 2 Ti; O to 1 Al and 1 Ti": 2, "N to 2 Al and 2 Ti; O to 1 Al and 1 Ti": 2}, "bonds_to_the_slab_Å": {"N–Al": "1.88 to 2.42", "N–Ti": "1.98 to 2.09", "O–Al": "1.82 to 1.87", "O–Ti": "2.16 to 2.35"}, "to_the_nearest_other_copy_Å": "3.52 to 3.58", "mean_bader_charge_e": -2.15, "work_function_eV": 4.3, "largest_move_of_a_slab_atom_Å": 0.38, "the_last_copy_is_bonded": "N to 2 Al and 2 Ti; O to 1 Al and 1 Ti", "the_last_copy's_wavenumbers_cm-1": "187 280 374 465 560 730", "structure_Å": "N 6.31 6.78 0.19; O 5.37 7.66 0.81; N 2.41 1.28 0.11; O 1.51 2.13 0.90; N 10.39 1.19 0.15; O 9.43 2.07 0.77; N -1.59 6.83 0.09; O -2.49 7.69 0.88"}}, {"copies": 6, "per_nm²": 4.4, "each_further_copy_eV": {"rev-vdW-DF2": -3.03, "r²SCAN+rVV10": -3.18, "optB88-vdW": -3.12, "RPBE": -2.37, "range": "0.81 eV, 28% of their mean size (0.15 eV without RPBE)", "signs": "agree"}, "mean_of_all_copies_eV": {"rev-vdW-DF2": -3.43, "r²SCAN+rVV10": -3.5, "optB88-vdW": -3.51, "RPBE": -2.55}, "in_rev-vdW-DF2": {"copies_by_their_bonds": {"N to 2 Al and 2 Ti; O to 1 Al": 6}, "bonds_to_the_slab_Å": {"N–Al": "1.91 to 2.15", "N–Ti": "2.02 to 2.03", "O–Al": "1.78"}, "to_the_nearest_other_copy_Å": "3.45", "mean_bader_charge_e": -2.2, "work_function_eV": 5.5, "largest_move_of_a_slab_atom_Å": 0.23, "the_last_copy's_wavenumbers_cm-1": "123 311 313 447 545 745", "structure_Å": "N 6.14 7.02 0.19; O 5.30 7.02 1.42; N 2.08 7.02 0.19; O 1.24 7.03 1.42; N -1.99 7.02 0.19; O -2.83 7.02 1.42; N 1.98 1.40 0.19; O 2.83 1.38 1.42; N 10.11 1.40 0.19; O 10.95 1.40 1.42; N 6.05 1.40 0.19; O 6.89 1.41 1.42"}}, {"copies": 13, "per_nm²": 9.5, "each_further_copy_eV": {"rev-vdW-DF2": -2.67, "r²SCAN+rVV10": -2.73, "optB88-vdW": -2.72, "RPBE": -1.73, "range": "1.00 eV, 41% of their mean size (0.06 eV without RPBE)", "signs": "agree"}, "mean_of_all_copies_eV": {"rev-vdW-DF2": -3.02, "r²SCAN+rVV10": -3.09, "optB88-vdW": -3.08, "RPBE": -2.11}, "in_rev-vdW-DF2": {"copies_by_their_bonds": {"N to 2 Al and 2 Ti; O to 1 Al": 12, "N to 1 Al": 1}, "bonds_to_the_slab_Å": {"N–Al": "1.86 to 2.38", "N–Ti": "1.96 to 2.18", "O–Al": "1.76 to 1.78"}, "to_the_nearest_other_copy_Å": "2.62 to 2.83", "mean_bader_charge_e": -1.92, "work_function_eV": 5.9, "moment_of_the_cell_μB": 1.1, "largest_move_of_a_slab_atom_Å": 0.51, "the_last_copy_is_bonded": "N to 2 Al and 2 Ti; O to 1 Al", "the_last_copy's_wavenumbers_cm-1": "207 337 390 493 568 837", "structure_Å": "N 6.17 4.08 0.14; O 5.27 3.96 1.31; N 8.00 4.67 2.23; O 8.49 4.15 3.14; N -1.93 6.86 0.19; O -2.86 6.75 1.35; N 5.86 9.68 0.18; O 6.64 9.82 1.35; N 2.16 9.70 0.16; O 1.25 9.77 1.30; N 2.17 4.12 0.10; O 1.46 4.21 1.36; N 1.77 6.91 0.17; O 2.59 7.09 1.31; N -1.89 9.79 0.15; O -2.60 10.04 1.39; N 6.00 1.33 0.09; O 6.74 1.49 1.31; N 9.92 4.06 0.13; O 10.75 4.22 1.27; N 1.94 1.31 0.13; O 2.82 1.38 1.28; N 10.44 1.23 0.21; O 9.65 1.43 1.38; N 6.24 6.95 0.17; O 5.56 7.14 1.43"}}, {"copies": 15, "per_nm²": 11.0, "each_further_copy_eV": {"rev-vdW-DF2": -0.98, "optB88-vdW": -1.04, "RPBE": -0.44, "signs": "agree"}, "mean_of_all_copies_eV": {"rev-vdW-DF2": -2.75, "r²SCAN+rVV10": -2.78, "optB88-vdW": -2.81, "RPBE": -1.89}, "in_rev-vdW-DF2": {"copies_by_their_bonds": {"N to 2 Al and 2 Ti; O to 1 Al": 12, "N to 1 Al": 3}, "bonds_to_the_slab_Å": {"N–Al": "1.86 to 2.41", "N–Ti": "1.97 to 2.10", "O–Al": "1.76 to 1.78"}, "to_the_nearest_other_copy_Å": "2.57 to 2.80", "work_function_eV": 5.71, "moment_of_the_cell_μB": 3.43, "largest_move_of_a_slab_atom_Å": 0.47, "the_last_copy_is_bonded": "N to 2 Al and 2 Ti; O to 1 Al", "the_last_copy's_wavenumbers_cm-1": "204 341 428 501 587 876", "structure_Å": "N 2.13 9.97 0.14; O 1.20 10.10 1.32; N 6.20 7.15 0.14; O 5.28 7.28 1.33; N 10.32 4.34 0.19; O 9.39 4.45 1.34; N 2.14 1.53 0.14; O 1.23 1.65 1.31; N 10.34 1.43 0.16; O 9.65 1.20 1.43; N -1.85 9.86 0.16; O -2.55 9.62 1.42; N 2.22 7.07 0.17; O 1.54 6.86 1.44; N 6.29 4.24 0.18; O 5.59 4.01 1.43; N 3.99 0.90 2.22; O 4.53 1.38 3.13; N 3.99 9.33 2.21; O 4.53 9.81 3.12; N 8.06 6.52 2.20; O 8.56 7.02 3.12; N 5.89 9.90 0.09; O 6.73 9.74 1.21; N -2.24 7.10 0.08; O -1.40 6.96 1.21; N 1.83 4.30 0.13; O 2.64 4.13 1.26; N 5.89 1.48 0.09; O 6.73 1.32 1.21"}}, {"copies": 16, "per_nm²": 11.7, "each_further_copy_eV": {"rev-vdW-DF2": -1.13, "optB88-vdW": -1.24, "RPBE": -0.65, "signs": "agree"}, "mean_of_all_copies_eV": {"rev-vdW-DF2": -2.65, "r²SCAN+rVV10": -2.67, "optB88-vdW": -2.71, "RPBE": -1.81}, "in_rev-vdW-DF2": {"copies_by_their_bonds": {"N to 2 Al and 2 Ti; O to 1 Al": 12, "N to 1 Al": 4}, "bonds_to_the_slab_Å": {"N–Al": "1.87 to 2.44", "N–Ti": "1.96 to 2.08", "O–Al": "1.76 to 1.77"}, "to_the_nearest_other_copy_Å": "2.78 to 2.82", "work_function_eV": 5.81, "moment_of_the_cell_μB": 2.77, "largest_move_of_a_slab_atom_Å": 0.46, "the_last_copy_is_bonded": "N to 2 Al and 2 Ti; O to 1 Al", "the_last_copy's_wavenumbers_cm-1": "197 336 377 511 567 831", "structure_Å": "N 1.91 4.08 0.14; O 2.84 3.96 1.30; N -2.15 6.89 0.14; O -1.22 6.76 1.30; N 5.98 9.69 0.14; O 6.91 9.56 1.30; N 5.98 1.27 0.14; O 6.91 1.14 1.30; N 10.38 4.12 0.08; O 9.52 4.29 1.19; N 6.32 6.93 0.08; O 5.46 7.10 1.19; N 2.26 9.74 0.08; O 1.39 9.91 1.19; N 2.25 1.32 0.08; O 1.39 1.49 1.19; N 4.19 1.63 2.28; O 3.61 1.27 3.24; N 0.12 4.44 2.28; O -0.46 4.07 3.24; N 8.25 7.24 2.29; O 7.67 6.87 3.24; N 4.19 10.05 2.29; O 3.61 9.69 3.24; N -2.22 9.80 0.17; O -1.53 10.03 1.43; N 9.97 1.37 0.17; O 10.66 1.60 1.43; N 5.90 4.18 0.17; O 6.59 4.41 1.43; N 1.84 6.99 0.17; O 2.53 7.22 1.43"}}], "denser_layers": "The search stopped once further copies bound over 3.5 eV more weakly than a lone one on PET-MAD. The last rows may lie past any real saturation.", "lower_structures": ["In rev-vdW-DF2, with 6 in the cell, a start in which a copy broke up ended 7.37 eV a cell lower, so that layer is at best metastable.", "In rev-vdW-DF2, with 13 in the cell, a start in which a copy broke up ended 54.57 eV a cell lower, so that layer is at best metastable.", "In rev-vdW-DF2, with 15 in the cell, a start in which a copy broke up ended 58.44 eV a cell lower, so that layer is at best metastable.", "In rev-vdW-DF2, with 16 in the cell, a start in which a copy broke up ended 46.42 eV a cell lower, so that layer is at best metastable."], "whether_the_methods_agree_on_further_copies": {"margin_eV": 0.05, "on_each_member's_sign": {"agree": 6, "disagree": 0}, "on_each_pair's_order": {"agree": 15, "disagree": 0}}, "doubts": ["Some of these results are doubtful; see the notes after them."], "notes_on_the_results": {"doubts": ["The layer of 13 has a moment, but r²SCAN+rVV10 would make the whole slab a magnet. So that method ran without spin, and its energy includes rev-vdW-DF2's change with spin, of -0.18 eV.", "The layer of 15 has a force of 0.35 eV/Å in the run that gave its energy.", "The layer of 15 has a moment, but r²SCAN+rVV10 would make the whole slab a magnet. So that method ran without spin, and its energy includes rev-vdW-DF2's change with spin, of -0.55 eV.", "The layer of 16 has a moment, but r²SCAN+rVV10 would make the whole slab a magnet. So that method ran without spin, and its energy includes rev-vdW-DF2's change with spin, of -1.10 eV.", "The layer of 16 had the program's warning on its electronic state: changed order.", "The layer of 8 has no energy. In DFT a copy broke up.", "The layer of 10 has no energy. In DFT a copy broke up.", "The layer of 12 has no energy. In DFT a copy broke up.", "The layer of 14 has no energy. In DFT a copy broke up."]}, "run_times": ["a search for a fragment's layers with the learned potential PET-MAD (120 atoms): 8,860 s on 16 vCPUs (AMD EPYC).", "anneals by molecular dynamics, and relaxations with a learned potential, and not DFT, 10 runs (86 to 116 atoms): 71 to 181 s each on one shared H100.", "relaxations with a learned potential, and not DFT, 10 runs (86 to 116 atoms): 1 to 16 s each on one shared H100.", "rev-vdW-DF2 relaxation of a slab in our DFT code, 56 runs (84 to 116 atoms): 24 to 2,727 s each on 16 vCPUs (AMD EPYC, Intel Xeon).", "rev-vdW-DF2 single point on a slab in our DFT code, with a search for lower electronic states, 11 runs (84 to 116 atoms): 22 to 915 s each on 16 vCPUs (AMD EPYC).", "r²SCAN+rVV10 single point on a slab in our DFT code, with a search for lower electronic states, 7 runs (84 to 116 atoms): 85 to 263 s each on 16 vCPUs (AMD EPYC).", "optB88-vdW single point on a slab in our DFT code, with a search for lower electronic states, 4 runs (84 to 96 atoms): 35 to 61 s each on 16 vCPUs (AMD EPYC).", "RPBE single point on a slab in our DFT code, with a search for lower electronic states, 4 runs (84 to 96 atoms): 26 to 58 s each on 16 vCPUs (AMD EPYC).", "rev-vdW-DF2 force constants of an adsorbate by finite differences in our DFT code, 6 runs (86 to 116 atoms): 161 to 318 s each on 16 vCPUs (AMD EPYC).", "optB88-vdW single point on a slab in our DFT code, with a search for lower electronic states, 3 runs (110 to 116 atoms): 124 to 193 s each on 32 vCPUs (AMD EPYC).", "RPBE single point on a slab in our DFT code, with a search for lower electronic states, 3 runs (110 to 116 atoms): 135 to 296 s each on 32 vCPUs (AMD EPYC, Intel Xeon).", "rev-vdW-DF2 single point on a slab in our DFT code, with a search for lower electronic states (116 atoms): 516 s on 32 vCPUs (AMD EPYC)."]}